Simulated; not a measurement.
{"formula": "InSbS3", "space_group": "C2/m", "property": "electronic permittivity and Born charges", "method": {"name": "HSE06 perturbation theory, with the ions held, on the structure from r²SCAN+rVV10", "program": "dft", "known_error": "In our tests of HSE06 on 19 crystals without moments, the electronic permittivity was typically 2% from the measured one, and at worst 35% too low."}, "notes": ["The indices and the reflectance, at normal incidence, hold well below the gap and above the vibrations, and the polarisability is by Clausius and Mossotti's relation. A single permittivity is a mean over directions, and the single index and the reflectance follow from the mean electronic permittivity. The principal indices are listed lowest first, and the birefringence is their spread.", "Tensors have x along a and y in the plane of a and b, and a Born tensor is that of the atom at its site's listed position, with a row for each direction of the field. An element's sites are numbered in the structure's order.", "The values leave out spin–orbit coupling.", "The remaining notes are on the crystal's structure and ground state.", "The gap in r²SCAN+rVV10 is typically 20 to 30% too narrow, by our tests."], "caution": "Some of these results are doubtful; see the notes after them.", "structure": {"cell": {"a": 18.943, "b": 3.984, "c": 6.471, "beta": 93.37}, "sites": [["In", "4i", 0.1053, 0, 0.0679], ["Sb", "4i", 0.4043, 0, 0.4342], ["S", "4i", 0.0165, 0, 0.7559], ["S", "4i", 0.1734, 0, 0.4185], ["S", "4i", 0.3317, 0, 0.0951]], "relaxed_in": "r²SCAN+rVV10", "starting_structure": "a calculated one from the Alexandria database"}, "values": {"electronic_permittivity": 7.89, "refractive_index": 2.81, "principal_refractive_indices": [2.438, 2.915, 3.04], "birefringence": 0.601, "reflectance_below_the_gap": 0.226, "electronic_polarisability_Å3_per_formula_unit": 20.3, "electronic_permittivity_tensor": [[6.13, 0, -0.66], [0, 9.24, 0], [-0.66, 0, 8.31]], "born_charges_e": [{"site": "In", "mean": 3.14, "tensor": [[2.21, 0, -0.43], [0, 2.48, 0], [0, 0, 4.73]]}, {"site": "Sb", "mean": 4.14, "tensor": [[2.37, 0, -0.44], [0, 7.05, 0], [-0.61, 0, 3.0]]}, {"site": "S1", "mean": -2.82, "tensor": [[-2.54, 0, 0.69], [0, -3.2, 0], [0.54, 0, -2.73]]}, {"site": "S2", "mean": -2.6, "tensor": [[-1.23, 0, 0.35], [0, -4.17, 0], [0.57, 0, -2.39]]}, {"site": "S3", "mean": -1.86, "tensor": [[-0.82, 0, -0.17], [0, -2.17, 0], [-0.5, 0, -2.61]]}]}, "ground_state": {"method": "r²SCAN+rVV10", "program": "dft", "energy_above_hull_meV_per_atom": 99, "magnetic_order": "none"}, "notes_on_the_results": {"notes": ["Those differ slightly, which adds to the error of any difference between the runs, and can by itself fail a check.", "The field's first k-mesh was too coarse, so HSE06's response is from a finer one.", "Light that passes straight through the layers has indices of 2.887 and 3.040, which differ by 0.152.", "Where the gap without exact exchange is narrow or closed, as it is here, HSE06's electronic permittivity can be far off.", "The structure's stability wasn't tested in HSE06. In r²SCAN+rVV10 a vibration at Γ is imaginary, at 22i cm⁻¹.", "The remaining notes are on the crystal's structure and ground state.", "The crystal lies 99 meV per atom above another structure of this formula, one from the Materials Project in space group Pnma."]}, "run_times": {"this_property": ["HSE06 single point (10 atoms, 25 k-points): 11 s on 16 vCPUs (AMD EPYC).", "HSE06 DFPT permittivity and Born charges with their ground state (10 atoms, 25 k-points): 8.2 min on 16 vCPUs (AMD EPYC).", "r²SCAN DFPT permittivity and Born charges with their ground state (10 atoms, 25 k-points): 44 s on 16 vCPUs (AMD EPYC).", "r²SCAN DFPT permittivity and Born charges with their ground state (10 atoms, 60 k-points, further k-points of its own for the field's response): 17 s on 16 vCPUs (AMD EPYC).", "HSE06 DFPT permittivity and Born charges with their ground state (10 atoms, 100 k-points, further k-points of its own for the field's response): 82 s on 32 vCPUs (AMD EPYC).", "Together these used 3.2 vCPU-hours."]}}